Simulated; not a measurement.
{"formula": "Ni2Be4Si", "space_group": "P6_3mc", "property": "optical response and colour of a metal", "method": {"name": "r²SCAN", "program": "dft", "known_error": "In our tests on 21 metals, its reflectance near 633 nm missed the measured one by 4 percentage points in the median, but by 19 to 28 in copper, TiN and AuAl₂, and in an earlier test by 38 in VN."}, "notes": ["The spectrum is that of independent particles, without local fields or spin–orbit coupling. The free electrons' damping isn't calculated, but taken as 0.1 eV. The transitions between bands are smeared by 0.1 eV, and their lifetimes, which would smooth peaks and dips, are left out.", "A reflectance is a flat surface's at normal incidence, and the colour is that of its mirror reflection in daylight. They and ε are means over polarisations. The film is free-standing and has that mean ε, and the sunlight is AM1.5G. The sphere is far smaller than the wavelength, and a value for a range is a mean over photon energy.", "The lowest plasmon is taken as the first energy at which ε₁ rises through zero with an ε₂ under 2, or under 5 if that zero is sharp. The strongest peak of energy loss can lie far higher. Over 8 eV ε₁ often grazes zero, so the plasmon can be many eV wide, and another zero could have counted. Its energy hasn't been tested against measurement."], "structure": {"cell": {"a": 4.097, "c": 8.459}, "sites": [["Ni", "2a", 0, 0, 0], ["Ni", "2b", "1/3", "2/3", 0.1357], ["Be", "2a", 0, 0, 0.2491], ["Be", "6c", 0.4999, 0.5001, 0.8785], ["Si", "2b", "1/3", "2/3", 0.6247]], "relaxed_in": "r²SCAN", "starting_structure": "a calculated one from the Alexandria database"}, "values": {"unscreened_plasma_energy_of_free_electrons_eV": 2.44, "least_unscreened_plasma_energy_over_polarisations_eV": 2.34, "polarisation_of_plasmon_and_onset": "none, as they are those of the mean ε", "lowest_plasmon_eV": 21.3, "interband_onset_eV": null, "reflectance_percent": {"450 nm": 51, "550 nm": 56, "633 nm": 57, "650 nm": 57}, "permittivity_at_633_nm": {"ε1": 6.1, "ε2": 29}, "interband_ε2": {"0.5 eV": 13, "0.75 eV": 25, "1 eV": 35, "1.25 eV": 33, "1.5 eV": 30, "2 eV": 28, "3 eV": 17, "5 eV": 13}, "colour_CIELAB": {"L*": 80, "a*": -2, "b*": 5, "C*": 5}, "sunlight_absorbed_by_an_opaque_piece_percent": 44, "daylight_through_a_10_nm_film_percent": 17, "width_of_hyperbolic_range_eV": 0.0, "absorption_of_a_small_sphere_in_water_um2_per_um3": {"400 to 700 nm": 12, "700 to 1350 nm": 3.1}, "mean_interband_ε2_from_800_to_2500_nm": 29}, "ground_state": {"method": "r²SCAN", "program": "dft", "energy_above_hull_meV_per_atom": 3, "magnetic_order": "none"}, "notes_on_the_results": {"notes": ["The free electrons' plasma energy is 2.44 eV (2.5 across c and 2.3 along c). The mean ε₁ first rises through zero at 0.35 eV, but with an ε₂ of 24 that is too damped to count as a plasmon. The lowest zero that is sharp, or has little loss, is the plasmon at 21.30 eV.", "Up to 8 eV, the mean ε₂ of the transitions between bands has a local peak of 35 at 1.1 eV. It is already over 1 at 0.3 eV, the lowest energy that is looked at, so no onset is given. A clear window, in which it stays under 1 just above the plasmon, is looked for only where the plasmon lies under 5 eV.", "At 633 nm, depending on the polarisation, it reflects 59% across c and 53% along c, a contrast of 6 points.", "The absorption of a small sphere of it in water has no strong, clear peak between 0.5 and 5 eV, but rises to 41 μm² per μm³ by 5 eV. The sphere's plasmon needs ε₁ near −3.5 and a small ε₂.", "From 4.00 eV to 4.52 eV, ε₁ is negative for one polarisation and positive for another, and that is the widest of several such stretches. But to count as hyperbolic it has to be larger in size than ε₂ in both, and no such range is 0.05 eV wide. Within that stretch it comes nearest at 4.25 eV, where ε is −2.3 + 12i across c and 2.1 + 9.9i along c."]}, "run_times": {"this_property": ["r²SCAN single point with independent-particle optics (14 atoms, 605 k-points, 113 bands, k·p interpolation between the k-points): 79 s on 4 vCPUs (Intel Xeon)."]}}